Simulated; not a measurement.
{"fragment": "CHCHCHCCHCHC", "formula": "C7H5", "face": "Rh(211)", "about": "Part of a network of reactions for the thermal atomic layer deposition of Rh on itself. The slab was cut from the crystal at rev-vdW-DF2's lattice (a = 3.811 Å), and is 8.4 Å thick, with its lowest 50% of atoms held. It has (111) terraces three atoms wide, between (100) steps. In rev-vdW-DF2's tests of this slab with Cl, CO and an adatom, a finer k-mesh than the energies' moved an energy of adsorption by up to 0.02 eV (1.3%), a wider cell (where the site was the same) by 0.006 eV (0.4%), and more held layers by 0.03 eV (1.7%), where the percentages are of those energies' mean size. The clean slab has no moment in rev-vdW-DF2, but r²SCAN+rVV10 has a magnetic state that is 2 meV an atom lower, which isn't used.", "method": "Plane-wave PAW DFT. rev-vdW-DF2 made the structures and vibrations, from starts that learned potentials proposed, and r²SCAN+rVV10, optB88-vdW and RPBE are single points on those structures. optB88-vdW is close kin to rev-vdW-DF2, so their agreement shows little, and RPBE has no dispersion, so it binds large fragments too weakly. A star marks what is adsorbed. Each fragment is alone in its cell on a clean face, where a film that grows is crowded and rough. Energies are electronic, with no zero-point energy unless they say so. The slab is Rh72, with its lowest 36 atoms held, in a cell of 1.07 nm² by 25 Å, with a dipole correction. Its k-mesh is 2×2 shifted for structures and 3×3 for energies, which are extrapolated from a Gaussian smearing of 0.2 eV. Each energy had a search for lower electronic states. rev-vdW-DF2's also tested for a magnet, and the other methods have spin only where it found one. Free molecules and solids were relaxed in rev-vdW-DF2 too, in cells and meshes of their own, and each method has one cutoff for them and the slab. Atoms count as bonded within 1.22 times the sum of their covalent radii plus 0.1 Å, and hollows of different stacking aren't told apart. Wavenumbers are with the slab held still, so by the reduced mass the stretch of a bond to one of its atoms is too low, by up to about half where that atom is much the lighter.", "search": "The learned potential PET-MAD relaxed 112 starts, which were made by docking it at random sites. It then tried 96 changes to the lowest. Another learned potential relaxed 144 more starts. DFT relaxed 5 of the proposed structures.", "known_errors": ["Against 9 binding energies of H, O and small molecules on Ru, Rh and Ir, derived from measurements, the mean absolute error was 0.33 eV (29% of the mean size) in rev-vdW-DF2, 0.49 (43%) in r²SCAN+rVV10, 0.33 (29%) in optB88-vdW and 0.29 (25%) in RPBE. In rev-vdW-DF2, all of them were too strong. RPBE's error is mostly that of NH₃ and two alkanes, which it binds too weakly or not at all. In rev-vdW-DF2, 7 differences between them of over 0.2 eV (0.61 on average) were 25% off, and 100% had the right sign. So rev-vdW-DF2 missed our pass mark (0.2 eV and 25%, with differences under 50% off and 85% right in sign). Trends between faces are barely tested. No measured case had a halogen, a precursor or a large ligand, or was on Mo or a compound.", "A random 75 early fragments were searched again, about three times as hard and from another seed. In rev-vdW-DF2 that found a state over 0.1 eV lower (3% of a mean formation energy) in 6 of them, by at most 0.8 eV. The larger ones among them had had about 50 to 65 starts on PET-MAD, where later ones have 112."], "first_starts_that_became_something_else_on_PET-MAD": {"CHCCHCCHCHC* + H*": 3, "cyclo[C(CHCHC)CHCHCH]*": 3, "cyclo[CCH(CHC)CHCHCH]*": 1, "CHCHCHCCCHC* + H*": 1, "others": 4}, "formation_energy_eV": {"reaction": "7 CH4(g) → CHCHCHCCHCHC* + 11.5 H2(g)", "rev-vdW-DF2": 5.85, "r²SCAN+rVV10": 6.44, "optB88-vdW": 6.12, "RPBE": 8.76, "range": "2.91 eV, 43% of their mean size (0.59 eV without RPBE)", "signs": "agree"}, "in_rev-vdW-DF2": {"bonded": "C to 3 Rh (×2); C to 1 Rh (×4); C to 2 Rh; H to 1 Rh", "bonds_to_the_slab_Å": {"C1–Rh(s)": [1.99, 2.0, 2.0], "C2–Rh(s)": [2.29], "C4–Rh(s)": [2.32], "C6–Rh(s)": [2.05, 2.05], "C7–Rh(s)": [2.41], "C9–Rh(s)": [2.25], "C11–Rh(s)": [2.05, 2.06, 2.26], "H12–Rh(s)": [1.85]}, "own_bonds_Å": {"C1–C2": 1.45, "C2–C4": 1.43, "C4–C6": 1.46, "C6–C7": 1.45, "C7–C9": 1.44, "C9–C11": 1.47, "C11–H12": 1.18}, "bader_charge_e": -0.87, "bader_charges_e": {"C1": -0.33, "C2": -0.06, "C4": -0.08, "C6": -0.17, "C7": -0.08, "C9": -0.07, "C11": -0.29}, "work_function_eV": {"clean": 5.15, "with_it": 4.45}, "d_band_centre_of_the_bonded_atoms_when_clean_eV": -1.79, "largest_move_of_a_slab_atom_Å": 0.2, "wavenumbers_cm-1": "138 242 271 298 331 352 364 389 411 443 467 489 584 599 673 704 754 780 857 863 935 988 1086 1100 1162 1196 1292 1316 1341 1366 1401 2113 2990 3003 3010 3026", "poses_and_their_eV_above_it_on_the_structures_mesh": [["C to 3 Rh (×2); C to 1 Rh (×4); C to 2 Rh; H to 1 Rh", 0.0], ["C to 3 Rh; C to 1 Rh (×3); C to 2 Rh (×3)", 0.28], ["C to 4 Rh; C to 1 Rh (×4); C to 2 Rh (×2)", 0.38], ["C to 3 Rh (×2); C to 2 Rh; C to 1 Rh (×2)", 0.49], ["C to 3 Rh (×2); C to 1 Rh (×3); C to 2 Rh (×2)", 0.66]], "structure_Å": "C1 0.00 0.00 0.21; C2 -0.62 -0.87 1.18; H3 -1.29 -0.41 1.92; C4 -0.09 -2.17 1.48; H5 -0.33 -2.57 2.47; C6 1.04 -2.79 0.79; C7 1.77 -3.81 1.51; H8 1.36 -4.11 2.49; C9 3.12 -4.21 1.26; H10 3.59 -4.80 2.07; C11 4.05 -3.45 0.42; H12 5.11 -3.61 0.93; Rh(s) -0.66 -0.80 -1.50; Rh(s) -0.31 1.79 -0.60; Rh(s) 1.82 0.08 -0.60; Rh(s) -1.96 -2.39 0.11; Rh(s) 1.45 -2.48 -1.19; Rh(s) -0.04 -4.34 0.02; Rh(s) 2.19 -5.88 0.08; Rh(s) 3.56 -4.22 -1.43; Rh(s) 6.04 -3.36 -0.66; Rh(s) 3.91 -1.66 -0.57"}, "run_times": ["a search for a fragment's poses with the learned potential PET-MAD (84 atoms): 955 s on 16 vCPUs (AMD EPYC).", "relaxations with a learned potential, and not DFT (84 atoms): 12 s on one shared H100.", "rev-vdW-DF2 relaxation of a slab, 6 runs (72 to 84 atoms): 34 to 268 s each on 16 vCPUs (AMD EPYC, Intel Xeon).", "rev-vdW-DF2 single point on a slab, with a search for lower electronic states, 3 runs (72 to 84 atoms): 25 to 363 s each on 16 vCPUs (AMD EPYC).", "r²SCAN+rVV10 single point on a slab, with a search for lower electronic states, 2 runs (72 to 84 atoms): 122 to 251 s each on 16 vCPUs (AMD EPYC).", "optB88-vdW single point on a slab, with a search for lower electronic states, 2 runs (72 to 84 atoms): 38 to 65 s each on 16 vCPUs (AMD EPYC).", "RPBE single point on a slab, with a search for lower electronic states, 2 runs (72 to 84 atoms): 29 to 179 s each on 16 vCPUs (AMD EPYC, Intel Xeon).", "rev-vdW-DF2 force constants of an adsorbate by finite differences in the DFT code, 2 runs (84 atoms): 837 to 1,158 s each on 16 vCPUs (Intel Xeon)."]}